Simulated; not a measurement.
{"formula": "CaTiSb3", "space_group": "Pbcm", "property": "orbital make-up of the electronic states", "method": {"name": "r²SCAN+rVV10, with Löwdin's projections of the states", "program": "our DFT code", "known_error": "In our tests on 61 crystals, our DFT code and VASP agreed within 0.05 eV on a centre and 1 point on a share nine times in ten, but another choice of orbitals often changes a share by 10 to 60% of itself, and typically moves a centre by 0.1 eV, or by 0.3 for an early metal's d and 0.7 for a metal's p."}, "notes": ["Our DFT code projects the states on free atoms' orbitals, made orthogonal by Löwdin's method, and our own script averages over energy, so counts and shares are approximate.", "A shell's centre is the mean energy of the middle 80% of its filled states, over all its element's atoms, and its marks are the means around their 10% and 90% points. Its count includes its share of the bonds, so a formally empty shell has one too.", "Energies are from the Fermi level, and states are counted down to −17 eV. A shell may have gaps between its marks, so its centre is a mean and needn't be a level. Weight in a distant band can pull a mark far out, and the centre too.", "Densities of states are of both spins, and are converged to about 5%, except beside narrow peaks and in dips. Those at the Fermi level are averaged over about 0.1 eV, so beside a steep edge they take in its tail.", "The rest of the states lies in shells that aren't named, such as most elements' outer s, or in no orbital, as between the atoms. Most metals' empty p shells aren't projected on, so their neighbours' counts and shares take in part of that weight.", "The empty d shell of Ca is projected on for the shares, and not for the counts.", "The d shell of Ca is wide enough to take in part of the neighbours' states, so its weight at the Fermi level can be too high.", "These states are calculated without spin–orbit coupling, which would split Sb 5p."], "caution": "The crystal's structure or ground state is in some doubt; see the notes after the results.", "structure": {"cell": {"a": 13.475, "b": 6.15, "c": 6.207}, "sites": [["Ca", "4d", 0.1854, 0.0097, 0.25], ["Ti", "4c", 0.5895, 0.25, 0], ["Sb", "4c", 0.9966, 0.25, 0], ["Sb", "4d", 0.2815, 0.4991, 0.25], ["Sb", "4d", 0.427, 0.1204, 0.25]], "relaxed_in": "r²SCAN+rVV10", "starting_structure": "a calculated one from the Alexandria database"}, "values": {"filled_shells": {"Ti 3d": {"electrons_per_atom": 3.0, "centre_eV": -1.76, "lower_mark_eV": -5.1, "upper_mark_eV": -0.3}, "Sb 5s": {"electrons_per_atom": 1.7, "centre_eV": -9.25, "lower_mark_eV": -11.0, "upper_mark_eV": -5.3}, "Sb 5p": {"electrons_per_atom": 3.8, "centre_eV": -2.63, "lower_mark_eV": -5.5, "upper_mark_eV": -0.9}}, "states_at_the_fermi_level_per_eV_per_atom": 0.6, "mean_states_per_eV_per_atom_in_ranges_from_the_fermi_level": {"−1.5 to 0 eV": 0.61, "−0.3 to 0 eV": 0.49, "0 to 0.3 eV": 0.56, "0 to 1.5 eV": 0.6}, "shares_at_the_fermi_level_percent": {"Ti 3d": 47, "Sb 5p": 36, "Ca 3d": 10, "Sb 5s": 3, "the rest": 4}, "states_at_the_fermi_level_per_eV_per_atom_of_its_element": {"Ca 3d": 0.3, "Ti 3d": 1.39, "Sb 5s": 0.034, "Sb 5p": 0.36}}, "ground_state": {"method": "r²SCAN+rVV10", "program": "our DFT code", "energy_above_hull_meV_per_atom": 34, "magnetic_order": "ferromagnetic", "kind_of_order_is_decided_in_this_method": false}, "notes_on_the_results": {"notes": ["Within 1.5 eV of the Fermi level the density of states, per eV and atom and averaged over about 0.1 eV, is highest (1.00) at −1.30 eV. It stays above half of that from −2.98 to −0.73 eV, which reaches beyond those 1.5 eV. Within 1.5 eV of the Fermi level it is lowest (0.33) at +0.35 eV.", "The remaining notes are on the crystal's structure and ground state.", "The magnetic order is undecided, since the lowest states are too close to rank with confidence. DFT often gives a metal weak moments that the real one lacks, so this one's may not be real."]}, "run_times": {"this_property": ["Our DFT code, r²SCAN+rVV10 single point with density of states, 4 runs (20 atoms, 605-point k-mesh for the density of states, spin-polarised): from 3.5 min (108 k-points) to 13 min (324 k-points) on 16 vCPUs (Intel Xeon), summing to 30 min.", "Of these, the runs added for the analysis of the shells (methods run: r²SCAN+rVV10) used 3.0 vCPU-hours.", "Of these, the runs added for the analysis of the Fermi level (methods run: r²SCAN+rVV10) used 4.9 vCPU-hours.", "A calculation may also rest on runs that weren't added for it."]}}